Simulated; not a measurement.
{"formula": "Ni2I3Cl", "space_group": "C2/m", "property": "relaxed structure and formation energy", "method": {"name": "r²SCAN+U+rVV10 (U = 2.4 eV on Ni)", "program": "our DFT code", "known_error": "On oxides and halides with a U in our tests, it missed measured formation enthalpies by 0.03 eV per atom and volumes by 2% on average. Its competing phases and elements may have used any of our builds. Put on one zero, their energies agreed within 0.13 meV per atom in nine of ten, but about one magnetic run in fifty ended in another state."}, "notes": ["A learned potential took the relaxation's first steps, and DFT finished it. No distortion of lower symmetry was looked for, except any that an order of spins or orbitals brings, so the crystal may be unstable against one.", "The values with spin–orbit coupling rest on a further run, with no atom moved and the spins started along c. All the others leave it out. In our tests on six compounds, our DFT code and VASP differed by 0.01 eV per atom on average in the coupling's effect on the formation energy.", "The hull is built from a list of measured and predicted phases of these elements, in the same method. Most of those were relaxed by a learned potential and then loosely by DFT, which in a few left the potential's cell as it was.", "The energies of the metals with a U, and of O₂, F₂ and Cl₂, each have a shift that is fitted to measured formation enthalpies.", "A label such as Ni1 counts that element's sites, in the structure's order.", "The formation energy is relative to Ni's fitted energy, solid I₂ and Cl₂'s fitted energy.", "Our list of phases has no other structure of this formula, so none was compared.", "Its gap is called direct or indirect in the zone of the magnetic cell, which is twice as large as the crystal's primitive cell and folds its bands.", "In our tests on five chlorides and bromides, the gap in r²SCAN with a U was up to 1.5 eV too narrow.", "r²SCAN+U+rVV10 can choose the wrong magnetic order, or give one to a crystal that really has none."], "structure": {"cell": {"a": 17.169, "b": 3.856, "c": 13.145, "beta": 128.29}, "sites": [["Ni", "4i", 0.2411, 0, 0.1209], ["Ni", "4i", 0.2572, 0, 0.6348], ["I", "4i", 0.1213, 0, 0.1887], ["I", "4i", 0.3648, 0, 0.5398], ["I", "4i", 0.3696, 0, 0.0671], ["Cl", "4i", 0.1698, 0, 0.7265]], "relaxed_in": "r²SCAN+U+rVV10 (U = 2.4 eV on Ni)", "before_relaxation": {"source": "a calculated one from the Alexandria database", "space_group": "C2/m", "cell": {"a": 18.177, "b": 3.862, "c": 13.174, "beta": 126}, "sites": [["Ni", "4i", 0.2378, 0, 0.1177], ["Ni", "4i", 0.2612, 0, 0.6378], ["I", "4i", 0.129, 0, 0.1952], ["I", "4i", 0.3493, 0, 0.5272], ["I", "4i", 0.3573, 0, 0.0583], ["Cl", "4i", 0.1826, 0, 0.7357]]}}, "values": {"formation_energy_eV_per_atom": -0.441, "energy_above_hull_meV_per_atom": 31, "band_gap_eV": 1.44, "gap_is_direct": false, "least_direct_gap_eV": 1.59, "density_g_per_cm3": 5.19, "volume_Å3_per_atom": 28.46, "magnetic_order": "antiferromagnetic", "kind_of_order_is_decided_in_this_method": true, "net_moment_μB_per_formula_unit": 0.0, "formation_energy_with_spin_orbit_eV_per_atom": -0.428, "band_gap_with_spin_orbit_eV": 1.34, "dimensions_of_bonding": 2, "is_polar": false, "nearest_neighbours_Å": {"Ni–Cl": 2.44, "Ni–I": 2.7}, "neighbours": {"Ni1": "2 Cl at 2.51 Å and 4 I (2 at 2.70 and 2 at 2.76 Å) [NiCl₂I₄ octahedron, angles 85 to 101°]", "Ni2": "1 Cl at 2.44 Å and 5 I (2 at 2.72, 2 at 2.73 and 1 at 2.80 Å) [NiClI₅ octahedron]", "I1": "3 Ni (1 at 2.70 and 2 at 2.73 Å)", "I2": "3 Ni (2 at 2.72 and 1 at 2.80 Å)", "I3": "3 Ni (1 at 2.70 and 2 at 2.76 Å)", "Cl": "3 Ni (1 at 2.44 and 2 at 2.51 Å)"}, "shortest_distances_of_other_pairs_Å": {"Ni–Ni": 3.73}, "lowest_mixture_of_other_formulas": [{"formula": "NiI2", "space_group": "R-3m", "share_of_atoms": 0.75, "formation_energy_eV_per_atom": -0.283, "structure_is_from": "the Materials Project"}, {"formula": "NiCl2", "space_group": "R-3m", "share_of_atoms": 0.25, "formation_energy_eV_per_atom": -1.039, "structure_is_from": "the Materials Project"}], "energy_above_that_mixture_meV_per_atom": 31}, "notes_on_the_results": {"notes": ["Through its 4 I and 2 Cl, Ni1 shares edges with 6 Ni. Through its 5 I and 1 Cl, Ni2 shares edges with 6 Ni.", "The strongest bonds, judged by their lengths, form layers, and the shortest contact between those is I–I at 4.04 Å.", "Occupations of the d shells' natural orbitals, out of 1 for each spin, with U = 2.4 eV on Ni: Ni1, majority 1.00 × 5 and minority 1.00, 0.99 × 2, 0.26, 0.20; Ni2, majority 1.00 × 5 and minority 0.99 × 3, 0.28, 0.21."]}, "run_times": {"relaxation_and_ground_state": ["The learned potential PET-OMat, first guess at the structure, which DFT may not use (12 atoms): 15 s on 4 vCPUs (Intel Xeon).", "Our DFT code, r²SCAN+U+rVV10 single point, 10 runs (12 atoms): from 13 s (20 k-points, light settings) to 43 s (36 k-points, spin-polarised) on 4 vCPUs (Intel Xeon), summing to 4.5 min.", "Our DFT code, r²SCAN+U+rVV10 single point, 26 runs (spin-polarised, light settings): from 5 s (24 atoms, 10 k-points) to 24 s (24 atoms, 30 k-points) on 16 vCPUs, summing to 5.2 min.", "Our DFT code, r²SCAN+U+rVV10 relaxation, 7 runs (spin-polarised): from 15 s (12 atoms, 36 k-points, 2 steps) to 64 s (24 atoms, 60 k-points, 4 steps) on 16 vCPUs (Intel Xeon), summing to 3.6 min.", "Our DFT code, r²SCAN+U+rVV10 single point with band energies, 3 runs (24 atoms, spin-polarised): from 46 s (15 k-points, bands at 13 k-points) to 1.7 min (60 k-points, bands at 57 k-points) on 16 vCPUs (Intel Xeon), summing to 3.5 min.", "Our DFT code, r²SCAN+U+rVV10+SOC single point with band energies (24 atoms, 15 k-points, bands at 13 k-points): 2.0 min on 16 vCPUs (Intel Xeon).", "Together these used 4.1 vCPU-hours."]}}